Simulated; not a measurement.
{"title": "The residual resistivity of Ta (bcc) with Sn on sites of Ta, 6.0 for each 100 of all its sites", "composition, at.%": {"Ta": 94.0, "Sn": 6.0}, "the perfect crystal": "Ta (bcc), Im-3m (229)", "series": ["The residual resistivity of Ta (bcc) with Sn on sites of Ta", "The residual resistivity of Ta (bcc) with defects, about 6 for each 100 of all the crystal's sites", "The residual resistivity of metals with Sn on sites of the host, about 6 for each 100 of all the crystal's sites"], "method": "The Kubo–Greenwood formula, summed by our own script on the levels and velocities of plane-wave PAW DFT in VASP 6.6.1, in r²SCAN, PBEsol and LDA, all on structures that PBEsol relaxed at 400 eV on 2×2×2 k-points. Each method has one self-consistent run on each cell, on 8 other inequivalent k-points, at 400 eV, with a Gaussian smearing of 0.1 eV and the PBE PAW datasets Sn and Ta. The runs have no spin, and no moments were tried. A periodic cell conducts perfectly by itself, so each one's conductivity, as a mean over directions, was summed with an added scattering rate η of 0.1 to 0.5 eV (a Lorentzian's half width), and fitted to 1/(ρ + aη) + cη. The result is the cells' mean ρ, and the extrapolation is our own. The atoms are at rest, so it leaves out phonons, as well as grain boundaries, surfaces, spin–orbit coupling and localisation beyond the cell.", "structures found by": "Three supercells of different shapes each had 200 Ta sites. In each, 12 random Ta atoms were replaced by Sn. Each cell was shaken and relaxed on the learned potential PET-MAD, and PBEsol then relaxed its atoms and its cell. The disorder is frozen in, and wasn't annealed. We didn't calculate whether the crystal would hold so much, or would hold it in this form, so a real film may instead have other defects, clusters or a second phase.", "our tests": "We compared about 680 of our results with about 3 defects for each 100 sites, in PBEsol, with the dilute limit by another method and program, which they needn't match exactly. In hosts with ample carriers, about 530 defects with no spin gave a median of 0.99 times that limit, with four fifths between 0.78 and 1.22 times, and all between 0.3 and 2.5. Another 70 weak scatterers, whose limit is under 5 µΩ·cm, gave 0.8 to 2.3 times, and 34 that were run with spin 0.2 to 1.9. In semimetals and other hosts with few carriers, 46 gave 0.1 to 3.3 times. That leaves out the cases that we call unresolved and ten whose guests lay in another place, and no larger amount was compared. The functionals share these errors, so their spread is no bound on them.", "lab check": "This method narrowly passed its lab check on crystals. r²SCAN (or PBEsol, for three with moments) was off by a factor of 1.32 on average, where our limit for passing is 1.35, against the measured residual resistivities of 21 crystals with 2 to 26% of vacancies or solutes. It gave 0.6 to 1.3 times the measured value, but 3.5 times for one nitride whose perfect crystal is unstable. It put in the right order all ten pairs that differ only in amount, and whose measured values differ by over 20%. None had interstitials or exchanged atoms, and none was of NiAl, TiN, Ru, Mo, Rh or Ir.", "results": {"r²SCAN": {"the residual resistivity, in µΩ·cm": 42.7, "the same from each cell alone, µΩ·cm": [46.2, 36.9, 44.9], "the same from η of 0.2 to 0.6 eV, µΩ·cm": 43.4, "the same for the perfect crystal, which should give zero, µΩ·cm": 0.0, "states at the Fermi level, per eV and atom": 1.0, "the perfect crystal's states there": 1.2}, "PBEsol": {"the residual resistivity, in µΩ·cm": 40.6, "the same from each cell alone, µΩ·cm": [44.2, 34.9, 42.6], "the same from η of 0.2 to 0.6 eV, µΩ·cm": 41.2, "the same for the perfect crystal, which should give zero, µΩ·cm": 0.0, "states at the Fermi level, per eV and atom": 1.1, "the perfect crystal's states there": 1.3}, "LDA": {"the residual resistivity, in µΩ·cm": 39.6, "the same from each cell alone, µΩ·cm": [43.1, 34.2, 41.4], "the same from η of 0.2 to 0.6 eV, µΩ·cm": 40.3, "the same for the perfect crystal, which should give zero, µΩ·cm": 0.0, "states at the Fermi level, per eV and atom": 1.1, "the perfect crystal's states there": 1.3}}, "the methods' range, as % of their mean": 8, "the resistivity over the number of defects for each 100 of all the sites, µΩ·cm": {"r²SCAN": 7.1, "PBEsol": 6.8, "LDA": 6.6}, "each element's rough share of the states at the Fermi level within the atoms' spheres, in r²SCAN, %": {"Ta": 99, "Sn": 1}, "the relaxed cells, in PBEsol": {"density, g/cm³": 16.6, "the perfect crystal's density, g/cm³": 17.1, "swelling over the perfect crystal with as many sites, % by volume (unsure by 0.5 points or more)": 1.1, "the largest principal strain of any cell against the perfect crystal, at equal volumes, % (unsure by up to 2 points)": 0.4, "rms move of the atoms from their sites, Å": 0.07, "shortest and typical distance from an atom of the first element to the nearest of the second, Å": {"Sn–Sn": [3.08, 3.73], "Sn–Ta": [2.82, 2.87], "Ta–Ta": [2.72, 2.8]}}, "the first cell": {"vectors, Å": [[-3.289, -6.58, -13.151], [3.279, -13.146, 6.57], [-14.767, -1.648, 4.925]], "atoms, Å": [["Sn", -4.95, -18.17, -4.95], ["Sn", -8.21, -18.08, 1.63], ["Sn", -1.69, -14.85, -1.7], ["Sn", 0.08, -13.07, 0.08], ["Sn", -9.84, -9.97, -0.04], ["Sn", -9.86, -6.47, -0.02], ["Sn", -9.84, -13.15, 6.57], ["Sn", -1.64, -4.93, -1.77], ["Sn", -0.02, -9.85, 3.29], ["Sn", -4.98, -8.21, 4.96], ["Sn", -1.64, -4.9, 1.74], ["Sn", -11.49, -4.95, 4.94], ["Ta", -9.85, -19.73, -3.28], ["Ta", -8.24, -18.11, -4.94], ["Ta", -6.58, -16.46, -6.58], ["Ta", -6.64, -19.78, -3.22], ["Ta", -3.26, -16.41, -6.59], ["Ta", -1.6, -14.75, -8.16], ["Ta", -1.66, -18.09, -4.95], ["Ta", -14.78, -14.8, -4.93], ["Ta", -13.08, -13.19, -6.54], ["Ta", -14.79, -18.1, -1.63], ["Ta", -13.14, -16.45, -3.28], ["Ta", -11.49, -14.83, -4.92], ["Ta", -9.94, -13.1, -6.53], ["Ta", -8.22, -11.51, -8.2], ["Ta", -6.65, -9.8, -9.79], ["Ta", -4.92, -8.25, -11.5], ["Ta", -13.11, -19.75, -0.01], ["Ta", -11.5, -18.07, -1.65], ["Ta", -9.84, -16.43, -3.27], ["Ta", -8.22, -14.8, -4.95], ["Ta", -6.55, -13.1, -6.53], ["Ta", -4.93, -11.52, -8.23], ["Ta", -3.23, -9.8, -9.8], ["Ta", -8.22, -18.09, -1.64], ["Ta", -6.62, -16.42, -3.25], ["Ta", -4.94, -14.8, -4.94], ["Ta", -3.29, -13.16, -6.56], ["Ta", -1.65, -11.52, -8.21], ["Ta", -4.94, -18.1, -1.65], ["Ta", -3.33, -16.5, -3.32], ["Ta", -1.66, -14.8, -4.94], ["Ta", 0.02, -16.5, -3.34], ["Ta", -16.45, -9.84, -6.52], ["Ta", -14.78, -8.22, -8.23], ["Ta", -14.79, -11.53, -4.95], ["Ta", -13.09, -9.81, -6.52], ["Ta", -11.51, -8.24, -8.2], ["Ta", -14.76, -14.79, -1.62], ["Ta", -13.17, -13.18, -3.32], ["Ta", -11.51, -11.51, -4.91], ["Ta", -9.86, -9.88, -6.57], ["Ta", -8.22, -8.23, -8.2], ["Ta", -6.51, -6.64, -9.81], ["Ta", -13.13, -16.45, 0.0], ["Ta", -11.52, -14.79, -1.67], ["Ta", -9.85, -13.17, -3.32], ["Ta", -8.22, -11.51, -4.92], ["Ta", -6.58, -9.88, -6.57], ["Ta", -4.91, -8.24, -8.19], ["Ta", -3.31, -6.57, -9.85], ["Ta", -11.5, -18.09, 1.62], ["Ta", -9.9, -16.41, -0.05], ["Ta", -8.24, -14.79, -1.63], ["Ta", -6.54, -13.19, -3.32], ["Ta", -4.93, -11.47, -4.92], ["Ta", -3.28, -9.87, -6.59], ["Ta", -16.4, -9.86, -3.28], ["Ta", -6.52, -16.39, -0.08], ["Ta", -4.91, -14.79, -1.67], ["Ta", -3.33, -13.09, -3.33], ["Ta", -1.65, -11.51, -4.93], ["Ta", -3.35, -16.5, 0.03], ["Ta", 0.01, -13.11, -3.34], ["Ta", 0.02, -16.49, 0.04], ["Ta", -14.78, -8.23, -4.93], ["Ta", -13.19, -6.63, -6.61], ["Ta", -14.78, -11.51, -1.64], ["Ta", -13.15, -9.88, -3.32], ["Ta", -11.46, -8.21, -4.89], ["Ta", -9.81, -6.63, -6.64], ["Ta", -13.14, -13.15, -0.01], ["Ta", -11.56, -11.59, -1.71], ["Ta", -9.85, -9.87, -3.27], ["Ta", -8.22, -8.23, -4.9], ["Ta", -6.59, -6.57, -6.58], ["Ta", -4.93, -4.95, -8.23], ["Ta", -13.13, -16.49, 3.22], ["Ta", -11.5, -14.78, 1.63], ["Ta", -9.84, -13.16, -0.02], ["Ta", -8.13, -11.59, -1.73], ["Ta", -6.57, -9.87, -3.29], ["Ta", -4.95, -8.25, -4.95], ["Ta", -3.29, -6.58, -6.58], ["Ta", -9.93, -16.37, 3.29], ["Ta", -8.2, -14.78, 1.63], ["Ta", -6.56, -13.17, -0.01], ["Ta", -4.92, -11.5, -1.65], ["Ta", -3.29, -9.85, -3.3], ["Ta", -1.66, -8.23, -4.94], ["Ta", -6.51, -16.39, 3.29], ["Ta", -4.91, -14.79, 1.62], ["Ta", -3.33, -13.13, 0.01], ["Ta", -1.67, -11.46, -1.67], ["Ta", -14.77, -11.51, 1.63], ["Ta", -1.69, -14.8, 1.64], ["Ta", 1.66, -14.84, 1.67], ["Ta", -16.41, -6.58, -3.3], ["Ta", -14.77, -8.24, -1.63], ["Ta", -13.19, -6.61, -3.26], ["Ta", -13.1, -9.89, -0.02], ["Ta", -11.53, -8.21, -1.7], ["Ta", -9.8, -6.63, -3.24], ["Ta", -8.23, -4.95, -4.91], ["Ta", -13.13, -13.12, 3.24], ["Ta", -11.52, -11.55, 1.69], ["Ta", -8.13, -8.22, -1.66], ["Ta", -6.56, -6.56, -3.3], ["Ta", -4.92, -4.94, -4.95], ["Ta", -11.52, -14.82, 4.88], ["Ta", -9.85, -13.17, 3.27], ["Ta", -8.16, -11.59, 1.68], ["Ta", -6.56, -9.87, 0.0], ["Ta", -4.94, -8.22, -1.66], ["Ta", -3.35, -6.65, -3.36], ["Ta", -1.64, -4.94, -4.93], ["Ta", -9.84, -16.42, 6.54], ["Ta", -8.16, -14.84, 4.89], ["Ta", -6.55, -13.16, 3.28], ["Ta", -4.92, -11.49, 1.63], ["Ta", -3.26, -9.84, 0.0], ["Ta", -1.65, -8.22, -1.65], ["Ta", -4.94, -14.81, 4.92], ["Ta", -3.28, -13.13, 3.28], ["Ta", -1.73, -11.51, 1.61], ["Ta", 0.01, -9.84, 0.02], ["Ta", -1.64, -14.77, 4.9], ["Ta", 0.01, -13.12, 3.27], ["Ta", -12.98, -13.09, 6.61], ["Ta", -14.78, -4.94, -1.65], ["Ta", -14.7, -8.3, 1.54], ["Ta", -13.1, -6.56, -0.03], ["Ta", -11.55, -4.85, -1.72], ["Ta", -13.14, -9.87, 3.27], ["Ta", -11.54, -8.21, 1.66], ["Ta", -8.13, -4.87, -1.7], ["Ta", -6.56, -3.28, -3.32], ["Ta", -11.49, -11.46, 4.86], ["Ta", -9.83, -9.85, 3.28], ["Ta", -8.15, -8.23, 1.64], ["Ta", -6.52, -6.55, 0.0], ["Ta", -4.93, -4.93, -1.66], ["Ta", -3.35, -3.24, -3.38], ["Ta", -11.52, -14.82, 8.25], ["Ta", -8.17, -11.47, 4.87], ["Ta", -6.59, -9.9, 3.22], ["Ta", -4.94, -8.22, 1.64], ["Ta", -3.33, -6.58, -0.02], ["Ta", -8.14, -14.84, 8.25], ["Ta", -6.57, -13.12, 6.57], ["Ta", -4.93, -11.51, 4.93], ["Ta", -3.27, -9.87, 3.27], ["Ta", -1.69, -8.18, 1.6], ["Ta", 0.02, -6.6, 0.0], ["Ta", -3.36, -13.21, 6.53], ["Ta", -1.68, -11.55, 4.96], ["Ta", 0.06, -13.23, 6.53], ["Ta", 1.67, -11.54, 4.96], ["Ta", -14.68, -4.89, 1.58], ["Ta", -13.16, -6.61, 3.23], ["Ta", -11.54, -4.87, 1.7], ["Ta", -9.85, -3.31, -0.01], ["Ta", -13.08, -9.83, 6.54], ["Ta", -11.49, -8.2, 4.89], ["Ta", -9.78, -6.61, 3.24], ["Ta", -8.16, -4.86, 1.66], ["Ta", -6.52, -3.28, -0.01], ["Ta", -11.47, -11.43, 8.28], ["Ta", -9.83, -9.84, 6.57], ["Ta", -8.22, -8.22, 4.9], ["Ta", -6.6, -6.5, 3.24], ["Ta", -4.92, -4.93, 1.64], ["Ta", -3.33, -3.24, -0.01], ["Ta", -1.64, -1.67, -1.67], ["Ta", -9.84, -13.15, 9.87], ["Ta", -8.17, -11.49, 8.27], ["Ta", -6.63, -9.92, 6.62], ["Ta", -3.31, -6.58, 3.31], ["Ta", 0.01, -3.24, 0.0], ["Ta", -1.68, -8.18, 4.98], ["Ta", 0.02, -6.64, 3.36], ["Ta", -13.15, -3.22, 3.26], ["Ta", -13.18, -6.64, 6.62], ["Ta", -9.78, -3.26, 3.27], ["Ta", -8.2, -1.64, 1.62], ["Ta", -8.21, -4.93, 4.92], ["Ta", -6.55, -3.27, 3.3], ["Ta", -4.93, -1.64, 1.65], ["Ta", -3.28, -6.61, -13.13]]}, "run_times": ["relaxations with the learned potential PET-MAD, and not DFT, 4 runs (200 atoms): 22 to 104 s each on 4 vCPUs (AMD EPYC, Intel Xeon).", "PBEsol relaxation, in VASP, 5 runs (200 atoms): 259 to 3,227 s each on 32 vCPUs (AMD EPYC, Intel Xeon).", "r²SCAN single point with optical matrix elements, in VASP, 6 runs (200 atoms): 2,479 to 3,719 s each on 32 vCPUs (AMD EPYC, Intel Xeon).", "PBEsol single point with optical matrix elements, in VASP, 6 runs (200 atoms): 925 to 3,273 s each on 32 vCPUs (AMD EPYC, Intel Xeon).", "LDA single point with optical matrix elements, in VASP, 6 runs (200 atoms): 1,363 to 3,733 s each on 32 vCPUs (AMD EPYC, Intel Xeon)."]}